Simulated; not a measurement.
{"formula": "ScSBr", "space_group": "Pmmn", "property": "band gap", "method": {"name": "HSE06, without phonons or spin–orbit coupling, but for the values that name the coupling", "program": "dft", "known_error": "In our tests on 150 semiconductors to which it gave 1 to 4 eV, HSE06 missed the measured gap by 0.3 eV on average, and was up to about 1 eV too narrow in ionic ones."}, "notes": ["HSE06's band edges were sought on its k-mesh, at points where the ground state's bands lie at or near their edges, and where its own levels pointed to a narrower gap. So a place that symmetry doesn't fix is usually taken from those bands, and is only rough.", "In our tests on 16 gaps under 4 eV, HSE06 with the coupling was 0.2 eV narrower than measured on average, and it can be 1 eV narrower in an ionic crystal.", "Coordinates of k are in the reciprocal axes of the conventional cell."], "structure": {"origin_choice": 2, "cell": {"a": 3.755, "b": 5.094, "c": 7.941}, "sites": [["Sc", "2a", 0.25, 0.25, 0.1286], ["S", "2b", 0.25, 0.75, 0.093], ["Br", "2b", 0.25, 0.75, 0.6358]], "relaxed_in": "r²SCAN+rVV10", "starting_structure": "a calculated one, made by putting other elements into a structure from the Materials Project or the Crystallography Open Database and relaxing it with the learned potential PET-OMat"}, "values": {"band_gap_eV": 3.08, "gap_type": "indirect, but nearly direct", "valence_top_at": "Γ", "conduction_bottom_at": "near k = (0.45, 0.06, 0)", "least_direct_gap_eV": 3.1, "least_direct_gap_at": "Γ", "band_gap_with_spin_orbit_eV": 3.03}, "ground_state": {"method": "r²SCAN+rVV10", "program": "dft", "energy_above_hull_meV_per_atom": 0, "band_gap_eV": 2.37, "magnetic_order": "none"}, "notes_on_the_results": {"notes": ["The gap with spin–orbit coupling is HSE06's, less the 0.05 eV that the coupling takes from the gap in r²SCAN on this structure."]}, "run_times": {"this_property": ["HSE06 single point with band energies (6 atoms, 72 k-points, bands at 4 k-points): 8 s on 16 vCPUs (AMD EPYC).", "r²SCAN single point, 2 runs (6 atoms): 3 s (60 k-points) and 5 s (240 k-points) on 4 vCPUs (AMD EPYC).", "r²SCAN single point with band energies, 4 runs (6 atoms, 60 k-points): from 3 s (bands at 15 k-points) to 4 s (bands at 17 k-points) on 4 vCPUs (AMD EPYC), summing to 14 s.", "r²SCAN+SOC single point with band energies (6 atoms, 60 k-points, with a search for the band edges over many further k-points): 8 s on 16 vCPUs (AMD EPYC).", "Together these used 5.7 vCPU-minutes.", "Of these, the runs added for a study of the band edges with spin–orbit coupling (methods run: r²SCAN, r²SCAN+SOC) used 3.6 vCPU-minutes.", "A calculation may also rest on runs that weren't added for it."]}}